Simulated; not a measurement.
{"formula": "Na3Cr(CO3)(PO4)", "space_group": "P2_1/m", "property": "Bader charges", "method": {"name": "r²SCAN+U (U = 1 eV on Cr), with Bader's analysis of the density", "program": "our DFT code", "known_error": "In our tests on over 100 crystals, our DFT code's and VASP's mean charges of an element differed by 0.01 e in the median, and by about 0.3 e at most, in perchlorates, where our DFT code's match a calculation with all the electrons."}, "notes": ["Sites are numbered by element in the order of the structure's list, and are given only where an element's atoms differ by 0.05 e or more.", "A Bader charge is not an oxidation state: in a salt it's usually smaller, and in an alloy it also counts how the atoms share the space.", "Our own script averages the atoms' charges, and gives any maximum of the density on a bond between two like atoms of a non-metal or metalloid to those atoms.", "The remaining notes are on the crystal's structure and ground state.", "In our tests on oxides, the gap in r²SCAN with a U missed measured ones by 0.5 eV on average, and was about as often too wide as too narrow.", "r²SCAN+U can choose the wrong magnetic order, or give one to a crystal that really has none."], "caution": "The crystal's structure or ground state is in some doubt; see the notes after the results.", "structure": {"cell": {"a": 5.183, "b": 6.545, "c": 9.072, "beta": 91.12}, "sites": [["Na", "2e", 0.2164, 0.25, 0.09], ["Na", "4f", 0.248, 0.499, 0.7399], ["Cr", "2e", 0.7687, 0.25, 0.6443], ["C", "2e", 0.7168, 0.25, 0.9465], ["P", "2e", 0.316, 0.25, 0.4179], ["O", "2e", 0.1939, 0.25, 0.5691], ["O", "2e", 0.4881, 0.25, 0.8913], ["O", "2e", 0.6151, 0.25, 0.4359], ["O", "2e", 0.7572, 0.25, 0.0866], ["O", "2e", 0.9147, 0.25, 0.8601], ["O", "4f", 0.2361, 0.0621, 0.3236]], "relaxed_in": "r²SCAN+U (U = 1 eV on Cr)", "starting_structure": "a calculated one from the Materials Project"}, "values": {"mean_charges_e": {"Na": 0.89, "Cr": 1.51, "C": 2.34, "P": 3.86, "O": -1.48}, "charges_of_unlike_sites_e": {"O1": -1.61, "O2": -1.36, "O3": -1.57, "O4": -1.38, "O5": -1.32, "O6": -1.58}, "mean_basin_volumes_Å3": {"Na": 8.5, "Cr": 10.9, "C": 3.5, "P": 2.8, "O": 15.9}}, "ground_state": {"method": "r²SCAN+U", "program": "our DFT code", "energy_above_hull_meV_per_atom": 56, "magnetic_order": "antiferromagnetic"}, "notes_on_the_results": {"notes": ["The remaining notes are on the crystal's structure and ground state.", "Learned potentials relaxed some other structures of this formula and put them higher, and DFT didn't calculate them, so one may still be lower."]}, "run_times": {"this_property": ["Our DFT code, r²SCAN+U single point with Bader charges (52 atoms, 60 k-points, spin-polarised): 59 s on 16 vCPUs (AMD EPYC)."]}}